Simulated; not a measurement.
{"formula": "ThU8O18", "space_group": "P-1", "property": "magnetic ground state among collinear orders", "method": {"name": "r²SCAN+U (U = 1 eV on uranium)", "program": "dft", "known_error": "On oxides and halides of Ce and uranium we have tested it on only two measured magnets, which are too few to give its error."}, "notes": ["The moments are spins alone, and a site's is that within a sphere whose radius is about 0.4 of its atom's shortest bond.", "A label such as U1 counts that element's sites, in the structure's order.", "The values with spin–orbit coupling rest on a further run, with no atom moved and the spins started along c. All the others leave it out. A small change in an actinide's spin doesn't show that the coupling matters little.", "The moments on uranium are the spins alone, without the orbital moment, which opposes the spin and is usually as large or larger. The real moments on uranium, and their order, may be quite different, or they may vanish.", "In our tests on UO₂, CeO₂ and CeF₃, the gap in r²SCAN+U was about 1 to 3 eV too narrow (against the measured gaps in Chen and Kaltsoyannis, J. Phys. Chem. C 126, 11426, 2022; Lukens et al., Chemical Science, 2023; and Itoh et al., Journal of Luminescence, 2009).", "With spin–orbit coupling a gap in r²SCAN+U is usually too narrow, so it needn't be nearer the real one than the gap without."], "caution": "Some of these results are doubtful; see the notes after them.", "structure": {"cell": {"a": 6.681, "b": 6.733, "c": 8.716, "alpha": 82.91, "beta": 75.84, "gamma": 80.73}, "sites": [["Th", "1a", 0, 0, 0], ["U", "2i", 0.1136, 0.2225, 0.5546], ["U", "2i", 0.2228, 0.4438, 0.1127], ["U", "2i", 0.3349, 0.6657, 0.666], ["U", "2i", 0.4443, 0.8879, 0.2256], ["O", "2i", 0.0406, 0.5495, 0.6356], ["O", "2i", 0.0769, 0.6659, 0.9169], ["O", "2i", 0.1403, 0.7761, 0.2004], ["O", "2i", 0.1932, 0.895, 0.4821], ["O", "2i", 0.2582, 0.0027, 0.7578], ["O", "2i", 0.3126, 0.1176, 0.0378], ["O", "2i", 0.3556, 0.2286, 0.3181], ["O", "2i", 0.4282, 0.3292, 0.5887], ["O", "2i", 0.4723, 0.4539, 0.8605]], "relaxed_in": "r²SCAN+U (U = 1 eV on uranium)", "starting_structure": "a calculated one from the Materials Project"}, "values": {"magnetic_order": "antiferromagnetic", "kind_of_order_is_decided_in_this_method": false, "net_moment_μB_per_formula_unit": 0.0, "site_moments_μB": {"U1": [1.68, -1.68], "U2": [1.7, -1.7], "U3": [1.7, -1.7], "U4": [1.67, -1.67], "O6": [0.03, -0.03]}, "with_spin_orbit": {"sizes_of_spin_moments_μB": {"U": 1.58}}, "without_it_on_the_same_k_points": {"sizes_of_spin_moments_μB": {"U": 1.69}}}, "ground_state": {"method": "r²SCAN+U", "program": "dft", "energy_above_hull_meV_per_atom": 11}, "notes_on_the_results": {"notes": ["By their coarse meshes of k-points, the list's energies can be several meV off.", "The magnetic order is undecided, since the lowest states are too close to rank with confidence. One of them has a net moment of 16.0 μB per formula unit, and the values are for another. Spins are opposed in all of the U1–U4 pairs at 3.83 Å and in none of the U2–U3 pairs at 3.84 Å.", "This is the lowest state found from 54 collinear starts. The list's distances and energies, per U, are from rougher runs with fewer k-points, on the structure relaxed from parallel spins. With the two compared states relaxed and with the full k-points, this state lies 0.2 meV per U below parallel spins. The gap depends on the order: in r²SCAN+U and on the same k-points, another state, with a net moment of 16.0 μB per formula unit, has a gap that is 0.20 eV narrower. The list leaves out further states, from +1.8 up.", "The electrons with a U may settle in several states, and this is the lowest that a search found in this cell."]}}